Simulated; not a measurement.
{"formula": "InP", "space_group": "P6_3mc", "property": "point defect", "of": {"defect": "N on P's site"}, "method": {"name": "HSE06 supercell at one k-point, with the atoms held where r²SCAN+rVV10 left them after a search in PBEsol, and corrected for its size", "program": "VASP 6.6.1, with our DFT code for the band gap and the permittivities, and pydefect 0.10.1 for the correction", "known_error": "This sort of defect wasn't checked systematically, but donors' levels deeper than 0.1 eV were 0.3 eV from measured ones on average, and anion vacancies' 0.5 eV."}, "notes": ["Charges from +2 to −2 were calculated, in a supercell of 48 atoms whose images lie 10.8 Å apart. There, at one mean-value k-point, away from Γ, VASP relaxed 15 defect structures with PBEsol, and then, with r²SCAN+rVV10, the best at each charge that the defect held. A relaxation stops, often at its first step in the second functional, once it is predicted to gain under 4 meV more in the first or 8 meV in the second, and that gain is counted. One that runs out of steps may have up to 50 meV left. The size correction (after Kumagai and Oba) uses a static permittivity of 11.8 to 12.5 by axis.", "An electron that might trap itself beside it wasn't sought. Only the nearest neighbours are listed, so longer bonds may be left out.", "The remaining notes are on the crystal's structure and ground state.", "The gap in r²SCAN+rVV10 is typically 20 to 30% too narrow, by our tests."], "caution": "Some of these results are doubtful; see the notes after them.", "structure": {"cell": {"a": 4.155, "c": 6.82}, "sites": [["In", "2b", "1/3", "2/3", 0], ["P", "2b", "1/3", "2/3", 0.3745]], "relaxed_in": "r²SCAN+rVV10", "starting_structure": "a calculated one from the Open Quantum Materials Database"}, "values": {"host_band_gap_eV": 1.48, "stable_charges": [0], "transition_levels": []}, "ground_state": {"method": "r²SCAN+rVV10", "program": "our DFT code", "energy_above_hull_meV_per_atom": 0, "magnetic_order": "none"}, "notes_on_the_results": {"notes": ["VASP then ran HSE06 on two of the defect's structures and on the perfect cell, with the atoms held. Those are the states that were stable in r²SCAN or might become so, and the hybrid hasn't tested any other charge. The valence-band top is the perfect cell's highest level, moved by r²SCAN's step from its k-point to the true top, and the gap of 1.5 eV is HSE06's by our DFT code.", "The defect is neutral at every Fermi level, with no level found in the gap. No positive state was found to be stable in the gap. No negative state was found to be stable in the gap (though the crossing (0/−1) lies only 0.45 eV inside the conduction band).", "Counting from the valence-band top, the study from r²SCAN+rVV10's energies, in the same gap, has no level in the gap.", "At a charge of 0, it has 4 In at 2.25 Å, where P had 4 In at 2.55 Å.", "Another form of this crystal is 5 meV per atom lower, so this one may be unstable to a distortion that this supercell can't hold."]}, "run_times": {"this_property": ["Our DFT code, r²SCAN single point, 2 runs (4 atoms): 5 s (144 k-points) and 6 s (486 k-points) on 4 vCPUs (AMD EPYC).", "Our DFT code, r²SCAN single point with band energies, 3 runs (4 atoms): from 6 s (245 k-points, bands at 4 k-points) to 9 s (144 k-points, bands at 3 k-points) on 4 vCPUs, summing to 23 s.", "Our DFT code, HSE06 single point (4 atoms, 196 k-points): 13 s on 16 vCPUs (AMD EPYC).", "Our DFT code, r²SCAN DFPT Γ-point phonons, permittivity and Born charges with their ground state (4 atoms, 320 k-points, 847-point k-mesh for the density and further k-points of its own for the field's response): 73 s on 4 vCPUs (AMD EPYC).", "pydefect, finite-size charge corrections, 18 runs: 2 s each on 4 vCPUs, summing to 36 s.", "Its runs, timed or not, include those on the perfect crystal, and the semilocal search for the defect's structures."]}}